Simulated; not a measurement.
{"formula": "Ca2TiPt4Ga3", "space_group": "P-4m2", "property": "Bader charges", "method": {"name": "r²SCAN, with Bader's analysis of the density", "program": "our DFT code", "known_error": "In our tests on over 100 crystals, our DFT code's and VASP's mean charges of an element differed by 0.01 e in the median, and by about 0.3 e at most, in perchlorates, where our DFT code's match a calculation with all the electrons."}, "notes": ["Sites are numbered by element in the order of the structure's list, and are given only where an element's atoms differ by 0.05 e or more.", "A Bader charge is not an oxidation state: in a salt it's usually smaller, and in an alloy it also counts how the atoms share the space.", "Our own script averages the atoms' charges, and gives any maximum of the density on a bond between two like atoms of a non-metal or metalloid to those atoms.", "Electrons between the atoms, as in an electride, count as an atom's unless the density has a maximum there.", "The values leave out spin–orbit coupling."], "caution": "The crystal's structure or ground state is in some doubt; see the notes after the results.", "structure": {"cell": {"a": 4.108, "c": 11.075}, "sites": [["Ca", "2g", 0, 0.5, 0.2572], ["Ti", "1a", 0, 0, 0], ["Pt", "1c", 0.5, 0.5, 0.5], ["Pt", "1d", 0, 0, 0.5], ["Pt", "2g", 0, 0.5, 0.8587], ["Ga", "1b", 0.5, 0.5, 0], ["Ga", "2g", 0, 0.5, 0.6327]], "relaxed_in": "r²SCAN", "starting_structure": "a calculated one from the Alexandria database"}, "values": {"mean_charges_e": {"Ca": 1.44, "Ti": 1.45, "Pt": -1.35, "Ga": 0.36}, "charges_of_unlike_sites_e": {"Pt1": -0.9, "Pt2": -0.91, "Pt3": -1.81, "Ga1": 0.28, "Ga2": 0.4}, "mean_basin_volumes_Å3": {"Ca": 13.4, "Ti": 11.1, "Pt": 25.9, "Ga": 15.1}}, "ground_state": {"method": "r²SCAN", "program": "our DFT code", "energy_above_hull_meV_per_atom": 23, "magnetic_order": "antiferromagnetic"}, "notes_on_the_results": {"notes": ["The remaining notes are on the crystal's structure and ground state.", "DFT often gives a metal weak moments that the real one lacks, so this one's may not be real."]}, "run_times": {"this_property": ["Our DFT code, r²SCAN single point with Bader charges (20 atoms, 243 k-points, spin-polarised): 2.3 min on 16 vCPUs (AMD EPYC)."]}}